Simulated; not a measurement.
{"material": "amorphous Si₁O₁.₄₅N₀.₃₆ on monolayer MoS₂", "family": "amorphous insulators on monolayer channels", "design": {"channel": "MoS2", "host": "Si", "guest": "Si", "share": 0.3, "nitrogen": 0.2}, "what": "one periodic stack of amorphous Si₁O₁.₄₅N₀.₃₆ and monolayer MoS₂, with two interfaces", "formula": "Mo12H8N18O71S24Si47", "method": "A stack is periodic, with one perfect trigonal prismatic sheet of 12 formula units between the two faces of a film of the insulator. The film was melted and quenched alone by the learned potential PET-MAD, with every mass set to 25 u, and four hydrogens on each face, which extra anions balance (two H₂O in an oxide). Restraints kept it within 21 Å, the anions apart, and each hydrogen on an anion near its face. That potential, with D3's dispersion, laid the sheet on the film and set the stack's height. Then r²SCAN+rVV10 relaxed its atoms for up to about eight steps at Γ, and r²SCAN at one other k-point lined up the sheet and the film's middle by the potentials at their atoms. The insulator's edges are medians over 6 cells of the glass alone, which PET-MAD quenched and r²SCAN relaxed. They are from PBE0 with 1/ε∞ of exact exchange, in one snapshot of PET-MAD's zero-point and 300 K vibrations. The sheet is cut from the 2H crystal, as r²SCAN+rVV10 relaxes that. Its edges are the free sheet's in HSE06, each moved as spin–orbit coupling moves r²SCAN's. The code is our DFT code, but for the crystal, the spin–orbit shifts and the glass's ε∞, which are VASP's.", "check_against_measurements": {"summary": "This method failed its check, against 20 barriers for holes by photoemission on MoS₂ and WS₂ of one or more layers. A change of insulator was 1.31 eV off (root mean square), where 0.5 was allowed and predicting no change gives 1.28. The values were 1.0 eV off, and the worst, one each of TiO₂ and ZnO, 2.5 eV. Three changes of channel on silica were 0.95 eV off, against 0.57. Six conduction edges by internal photoemission were from 0.4 eV too low to 1.4 eV too high. These figures are from before hydrogen was tethered to the anions in the melt. The channel's gap, which the barrier for electrons subtracts, is unchecked, as are the density, the permittivity and the bonds.", "properties": {}}, "caveats": ["The barriers rest on the dipoles of the film's faces, which the potential and the assumed amount of hydrogen set, and the standard errors leave that out. The potential feels no long-range field, and nothing keeps a film unpolarised. So a stack's barriers are for the film's middle, between faces whose own can differ by 2 eV. An insulator that is grown on a sheet may meet it quite differently, and its screening of the sheet's gap isn't included.", "A stack has a gap if r²SCAN gives it over 0.3 eV at its one k-point. The others are averaged in, and the mean is unsound if they are the majority.", "By our own rule, a cell is partly crystallised if its cations' strongest Bragg peak is over half a perfect crystal's. Glassy ones have 0.15 to 0.4 of it, and some lie between.", "The hybrid's gaps of these glasses can miss those of real films by about 2 eV either way. Silica's is 9.9 eV against a measured 8.9 (Afanas'ev and Stesmans, 2000).", "The quick quench leaves defects in some films, such as molecules of water, or silicon with under four anions."], "against_photoemission": "This very pair wasn't compared. In the check's SiO₂ on monolayer MoS₂, the insulator's conduction edge over the channel's valence edge is 1.41 eV above one group's measured value. In the check's SiO₂ on multilayer MoS₂, the insulator's conduction edge over the channel's valence edge is 0.97 eV above one group's measured value. Nitrogen moves the valence edge, and this design may miss by another amount.", "this_stack": {"electron_barrier_ev": 2.911, "hole_barrier_ev": 2.394, "r2scan_gap_at_one_k_point_ev": 1.616}, "mean_of_all_stacks": {"electron_barrier_ev": 2.884, "hole_barrier_ev": 2.424, "percent_with_a_gap": 75.0}, "partly_crystallised": false, "strongest_bragg_peak_of_the_cations": 0.203, "closest_pair_across_without_hydrogen": {"atoms": "S–O", "angstrom": 2.98}, "hydrogens_on_no_anion": 0, "quench_ps": 13.8, "structure_from_learned_potential": {"lattice_angstrom": [[11.0, 0.0, 0.0], [-5.5, 9.526, 0.0], [0.0, 0.0, 28.533]], "sites_fractional": [["Mo", 0.1483, 0.6762, 0.0524], ["S", 0.8149, 0.3424, 0.9973], ["S", 0.8149, 0.3425, 0.1062], ["Mo", 0.3153, 0.0098, 0.0515], ["S", 0.9819, 0.675, 0.9974], ["S", 0.981, 0.6762, 0.1063], ["Mo", 0.1479, 0.1758, 0.051], ["S", 0.8141, 0.842, 0.9972], ["S", 0.8154, 0.8425, 0.1062], ["Mo", 0.3157, 0.5095, 0.0521], ["S", 0.9795, 0.1741, 0.9973], ["S", 0.9821, 0.1757, 0.106], ["Mo", 0.4828, 0.8431, 0.0521], ["S", 0.1491, 0.5111, 0.9982], ["S", 0.1474, 0.508, 0.1063], ["Mo", 0.483, 0.3429, 0.0518], ["S", 0.1483, 0.009, 0.9967], ["S", 0.1473, 0.0101, 0.1051], ["Mo", 0.6489, 0.6755, 0.0519], ["S", 0.3168, 0.3437, 0.9974], ["S", 0.3151, 0.3418, 0.1059], ["Mo", 0.8144, 0.0085, 0.0519], ["S", 0.4824, 0.6761, 0.9977], ["S", 0.4827, 0.6762, 0.1065], ["Mo", 0.6486, 0.1758, 0.0517], ["S", 0.3153, 0.8421, 0.9977], ["S", 0.3156, 0.8439, 0.1064], ["Mo", 0.8146, 0.5088, 0.0518], ["S", 0.4827, 0.1765, 0.9972], ["S", 0.482, 0.1762, 0.1061], ["Mo", 0.981, 0.8422, 0.0513], ["S", 0.6489, 0.5094, 0.9974], ["S", 0.6487, 0.5091, 0.1063], ["Mo", 0.981, 0.3416, 0.0516], ["S", 0.6485, 0.0093, 0.9974], ["S", 0.6495, 0.0106, 0.1063], ["Si", 0.7333, 0.7217, 0.8035], ["N", 0.9232, 0.3507, 0.6821], ["O", 0.8623, 0.033, 0.799], ["O", 0.2642, 0.6522, 0.2023], ["O", 0.4861, 0.0768, 0.5513], ["O", 0.1182, 0.4347, 0.3142], ["N", 0.1403, 0.1096, 0.7791], ["Si", 0.2951, 0.3753, 0.686], ["O", 0.3396, 0.8173, 0.5816], ["O", 0.6741, 0.5622, 0.8213], ["Si", 0.8627, 0.212, 0.7208], ["O", 0.989, 0.4571, 0.5988], ["O", 0.3058, 0.857, 0.2625], ["Si", 0.908, 0.8149, 0.6087], ["O", 0.0394, 0.6799, 0.4907], ["O", 0.4308, 0.1151, 0.4464], ["O", 0.5949, 0.1773, 0.696], ["O", 0.4549, 0.2719, 0.3254], ["O", 0.0761, 0.5845, 0.4058], ["O", 0.2347, 0.9212, 0.515], ["O", 0.2618, 0.8401, 0.74], ["Si", 0.454, 0.731, 0.4743], ["O", 0.2596, 0.0812, 0.3795], ["O", 0.0029, 0.2157, 0.7378], ["Si", 0.0728, 0.1182, 0.7244], ["Si", 0.6481, 0.1101, 0.5591], ["Si", 0.9396, 0.431, 0.4153], ["O", 0.0313, 0.7787, 0.2504], ["Si", 0.6428, 0.0937, 0.6605], ["Si", 0.5588, 0.869, 0.8135], ["Si", 0.2448, 0.6835, 0.4093], ["O", 0.3541, 0.4685, 0.5591], ["Si", 0.6877, 0.6901, 0.5391], ["Si", 0.8783, 0.7923, 0.7132], ["O", 0.3941, 0.8335, 0.8228], ["O", 0.6078, 0.7255, 0.3363], ["Si", 0.9456, 0.6577, 0.2893], ["Si", 0.4021, 0.9092, 0.7712], ["N", 0.6302, 0.3252, 0.8628], ["O", 0.2256, 0.9865, 0.2019], ["O", 0.6547, 0.0183, 0.8412], ["Si", 0.0913, 0.1463, 0.6203], ["O", 0.3426, 0.2523, 0.5019], ["O", 0.8387, 0.949, 0.4542], ["N", 0.5934, 0.7158, 0.4969], ["Si", 0.2693, 0.3163, 0.535], ["Si", 0.4376, 0.6512, 0.3318], ["O", 0.1594, 0.2172, 0.3262], ["O", 0.4359, 0.027, 0.356], ["O", 0.6178, 0.3495, 0.7663], ["O", 0.8397, 0.7005, 0.3142], ["Si", 0.0206, 0.6082, 0.6169], ["N", 0.2136, 0.0194, 0.2973], ["O", 0.6203, 0.9496, 0.5679], ["O", 0.0009, 0.3751, 0.456], ["Si", 0.4524, 0.2681, 0.4627], ["Si", 0.0836, 0.4912, 0.6963], ["Si", 0.9045, 0.2971, 0.6237], ["N", 0.9722, 0.9674, 0.3648], ["O", 0.8453, 0.7403, 0.6592], ["O", 0.0867, 0.5646, 0.7471], ["Si", 0.0707, 0.2672, 0.8639], ["N", 0.8937, 0.485, 0.2737], ["O", 0.991, 0.7502, 0.7338], ["N", 0.4282, 0.4418, 0.6511], ["Si", 0.9943, 0.476, 0.3186], ["O", 0.9507, 0.9602, 0.713], ["O", 0.051, 0.9024, 0.4498], ["O", 0.3211, 0.3648, 0.7427], ["O", 0.4857, 0.6965, 0.6099], ["O", 0.6082, 0.5644, 0.5761], ["Si", 0.4901, 0.8412, 0.6031], ["N", 0.1678, 0.197, 0.6748], ["O", 0.5154, 0.9378, 0.6495], ["Si", 0.7423, 0.3446, 0.4927], ["O", 0.5517, 0.8082, 0.4269], ["O", 0.7978, 0.8203, 0.5729], ["O", 0.6166, 0.7627, 0.8212], ["O", 0.8985, 0.3749, 0.3618], ["O", 0.7943, 0.3978, 0.4395], ["Si", 0.1983, 0.3698, 0.3457], ["Si", 0.6899, 0.802, 0.4458], ["N", 0.2899, 0.6016, 0.4544], ["Si", 0.1112, 0.7126, 0.7243], ["O", 0.7309, 0.1995, 0.5128], ["O", 0.1706, 0.3341, 0.4975], ["O", 0.4282, 0.8496, 0.4981], ["O", 0.1211, 0.3536, 0.9123], ["Si", 0.6091, 0.2034, 0.7527], ["N", 0.3775, 0.4743, 0.3414], ["Si", 0.4749, 0.3998, 0.3608], ["O", 0.8413, 0.4608, 0.5306], ["Si", 0.1662, 0.4207, 0.4537], ["O", 0.7996, 0.6671, 0.5081], ["O", 0.4078, 0.6856, 0.2794], ["N", 0.7644, 0.2061, 0.7684], ["N", 0.771, 0.7388, 0.4089], ["O", 0.0467, 0.1066, 0.8665], ["N", 0.0996, 0.6455, 0.6678], ["O", 0.1905, 0.3486, 0.8243], ["O", 0.2115, 0.4679, 0.6858], ["N", 0.2527, 0.8404, 0.4252], ["O", 0.1929, 0.2015, 0.5755], ["N", 0.7267, 0.1967, 0.6107], ["Si", 0.8004, 0.1335, 0.8162], ["N", 0.9661, 0.6982, 0.5845], ["Si", 0.3723, 0.7676, 0.2397], ["Si", 0.1924, 0.9072, 0.252], ["O", 0.9177, 0.2506, 0.851], ["O", 0.7658, 0.0781, 0.6872], ["Si", 0.4643, 0.535, 0.6041], ["O", 0.9829, 0.2086, 0.612], ["N", 0.9044, 0.836, 0.8238], ["O", 0.5395, 0.8933, 0.7566], ["O", 0.7417, 0.7241, 0.7463], ["O", 0.6377, 0.5085, 0.3566], ["O", 0.4112, 0.3187, 0.8209], ["O", 0.4632, 0.0772, 0.7754], ["Si", 0.9258, 0.9006, 0.4171], ["Si", 0.9943, 0.0159, 0.8175], ["O", 0.5958, 0.3425, 0.4917], ["O", 0.1677, 0.3597, 0.4015], ["Si", 0.3691, 0.918, 0.5357], ["Si", 0.5818, 0.3912, 0.8177], ["Si", 0.362, 0.1054, 0.3294], ["O", 0.0242, 0.976, 0.6174], ["O", 0.3395, 0.695, 0.3641], ["Si", 0.7215, 0.6783, 0.3534], ["Si", 0.1402, 0.8354, 0.4697], ["O", 0.4428, 0.3471, 0.4156], ["Si", 0.2701, 0.2853, 0.7923], ["Si", 0.1202, 0.0582, 0.3401], ["O", 0.0595, 0.648, 0.3245], ["Si", 0.3482, 0.0052, 0.4051], ["O", 0.5103, 0.884, 0.2118], ["Si", 0.9114, 0.6275, 0.5275], ["H", 0.1978, 0.5611, 0.2142], ["H", 0.8099, 0.4101, 0.2565], ["H", 0.5572, 0.8511, 0.1914], ["H", 0.3147, 0.0152, 0.1873], ["H", 0.9567, 0.7865, 0.8338], ["H", 0.7291, 0.368, 0.8748], ["H", 0.2207, 0.4135, 0.916], ["H", 0.5659, 0.2299, 0.8765]]}, "structure_after_r2scan": {"lattice_angstrom": [[11.0, 0.0, 0.0], [-5.5, 9.526, 0.0], [0.0, 0.0, 28.533]], "sites_fractional": [["Mo", 0.1111, 0.6757, 0.0511], ["S", 0.7781, 0.3425, 0.9955], ["S", 0.778, 0.342, 0.105], ["Mo", 0.2777, 0.0092, 0.0505], ["S", 0.9451, 0.6755, 0.9958], ["S", 0.9442, 0.676, 0.1055], ["Mo", 0.111, 0.1755, 0.0502], ["S", 0.7777, 0.8418, 0.9955], ["S", 0.7779, 0.8424, 0.1051], ["Mo", 0.2778, 0.509, 0.0509], ["S", 0.944, 0.1749, 0.9956], ["S", 0.9445, 0.1754, 0.105], ["Mo", 0.445, 0.8426, 0.0506], ["S", 0.1116, 0.5106, 0.9964], ["S", 0.11, 0.5077, 0.1054], ["Mo", 0.4456, 0.3424, 0.0509], ["S", 0.1113, 0.0089, 0.9955], ["S", 0.1101, 0.009, 0.1048], ["Mo", 0.6114, 0.6753, 0.0504], ["S", 0.2802, 0.3428, 0.9966], ["S", 0.2776, 0.3417, 0.1055], ["Mo", 0.7779, 0.0088, 0.0502], ["S", 0.4443, 0.6754, 0.9959], ["S", 0.4453, 0.6757, 0.1052], ["Mo", 0.6114, 0.1755, 0.0502], ["S", 0.2777, 0.8421, 0.9961], ["S", 0.2783, 0.8426, 0.1054], ["Mo", 0.7783, 0.5091, 0.0505], ["S", 0.4445, 0.1758, 0.9957], ["S", 0.4453, 0.1753, 0.1053], ["Mo", 0.9445, 0.8422, 0.0503], ["S", 0.6114, 0.5086, 0.9958], ["S", 0.6122, 0.5094, 0.1054], ["Mo", 0.9446, 0.3421, 0.0502], ["S", 0.611, 0.0085, 0.9955], ["S", 0.6122, 0.0098, 0.1049], ["Si", 0.7469, 0.7223, 0.8043], ["N", 0.9337, 0.3517, 0.6822], ["O", 0.8733, 0.0326, 0.7989], ["O", 0.2505, 0.6382, 0.2058], ["O", 0.4962, 0.0779, 0.5521], ["O", 0.127, 0.4358, 0.3159], ["N", 0.1518, 0.113, 0.7797], ["Si", 0.3066, 0.378, 0.6864], ["O", 0.3507, 0.8169, 0.581], ["O", 0.6885, 0.5624, 0.8215], ["Si", 0.8736, 0.2128, 0.7209], ["O", 0.0006, 0.4587, 0.599], ["O", 0.3136, 0.8569, 0.2621], ["Si", 0.9188, 0.8171, 0.6092], ["O", 0.0501, 0.6806, 0.4911], ["O", 0.442, 0.1162, 0.4459], ["O", 0.6053, 0.1758, 0.6963], ["O", 0.4648, 0.2726, 0.3252], ["O", 0.0861, 0.5846, 0.4064], ["O", 0.2457, 0.9227, 0.5149], ["O", 0.275, 0.8389, 0.74], ["Si", 0.4651, 0.733, 0.4747], ["O", 0.2693, 0.0819, 0.3795], ["O", 0.0144, 0.2181, 0.738], ["Si", 0.0846, 0.1206, 0.7249], ["Si", 0.6586, 0.1116, 0.5594], ["Si", 0.9492, 0.4316, 0.4164], ["O", 0.0414, 0.778, 0.2507], ["Si", 0.6541, 0.0932, 0.6607], ["Si", 0.5708, 0.8675, 0.8135], ["Si", 0.2546, 0.684, 0.4098], ["O", 0.3684, 0.4682, 0.5588], ["Si", 0.6986, 0.6922, 0.5398], ["Si", 0.8912, 0.7951, 0.7136], ["O", 0.4059, 0.8309, 0.8228], ["O", 0.6168, 0.7261, 0.3364], ["Si", 0.9552, 0.6584, 0.2899], ["Si", 0.4145, 0.9074, 0.7715], ["N", 0.6387, 0.325, 0.8637], ["O", 0.2403, 0.9983, 0.2037], ["O", 0.6659, 0.0168, 0.8412], ["Si", 0.1031, 0.1483, 0.6208], ["O", 0.3487, 0.2501, 0.5006], ["O", 0.8483, 0.949, 0.4545], ["N", 0.6039, 0.7174, 0.4976], ["Si", 0.2799, 0.3159, 0.5351], ["Si", 0.4465, 0.6513, 0.332], ["O", 0.168, 0.2179, 0.3271], ["O", 0.4457, 0.0282, 0.3556], ["O", 0.6266, 0.3474, 0.7669], ["O", 0.8496, 0.7025, 0.3142], ["Si", 0.0327, 0.6105, 0.6168], ["N", 0.2225, 0.0209, 0.2973], ["O", 0.6307, 0.9507, 0.5672], ["O", 0.0104, 0.3748, 0.4566], ["Si", 0.4619, 0.2684, 0.4623], ["Si", 0.0939, 0.4917, 0.6965], ["Si", 0.9159, 0.2985, 0.624], ["N", 0.9815, 0.9662, 0.3651], ["O", 0.8564, 0.7425, 0.6597], ["O", 0.096, 0.5648, 0.7472], ["Si", 0.0803, 0.269, 0.864], ["N", 0.9033, 0.4854, 0.2747], ["O", 0.005, 0.7539, 0.7338], ["N", 0.4405, 0.4452, 0.6517], ["Si", 0.0033, 0.4775, 0.3202], ["O", 0.9624, 0.9626, 0.7135], ["O", 0.0605, 0.9031, 0.4505], ["O", 0.331, 0.3678, 0.7431], ["O", 0.4978, 0.6973, 0.6089], ["O", 0.6214, 0.5652, 0.5765], ["Si", 0.5018, 0.8419, 0.6025], ["N", 0.1796, 0.1993, 0.6752], ["O", 0.527, 0.9376, 0.6491], ["Si", 0.7512, 0.3472, 0.4937], ["O", 0.5624, 0.8082, 0.4271], ["O", 0.8076, 0.8224, 0.5739], ["O", 0.6281, 0.7611, 0.8218], ["O", 0.9068, 0.3754, 0.363], ["O", 0.8056, 0.4023, 0.4408], ["Si", 0.2078, 0.3706, 0.3467], ["Si", 0.7001, 0.802, 0.4462], ["N", 0.3, 0.6034, 0.4552], ["Si", 0.1231, 0.7135, 0.7242], ["O", 0.7405, 0.202, 0.513], ["O", 0.1797, 0.3361, 0.4988], ["O", 0.4407, 0.8544, 0.4972], ["O", 0.1268, 0.3559, 0.9123], ["Si", 0.619, 0.2019, 0.753], ["N", 0.3867, 0.4746, 0.3417], ["Si", 0.4852, 0.4008, 0.3606], ["O", 0.8492, 0.4635, 0.5317], ["Si", 0.1763, 0.4221, 0.4547], ["O", 0.8115, 0.6719, 0.5082], ["O", 0.4135, 0.6833, 0.2798], ["N", 0.7742, 0.2051, 0.7685], ["N", 0.7802, 0.7386, 0.4092], ["O", 0.0576, 0.109, 0.8669], ["N", 0.1117, 0.6468, 0.6678], ["O", 0.2019, 0.3513, 0.825], ["O", 0.2225, 0.47, 0.6855], ["N", 0.2617, 0.841, 0.425], ["O", 0.2048, 0.2022, 0.5759], ["N", 0.738, 0.1967, 0.6111], ["Si", 0.8107, 0.1327, 0.816], ["N", 0.9774, 0.7015, 0.5847], ["Si", 0.3689, 0.7573, 0.2399], ["Si", 0.2014, 0.9094, 0.2521], ["O", 0.9273, 0.2506, 0.8507], ["O", 0.7776, 0.0786, 0.6873], ["Si", 0.4769, 0.5356, 0.6041], ["O", 0.9954, 0.2111, 0.6121], ["N", 0.9167, 0.8374, 0.825], ["O", 0.5527, 0.893, 0.7567], ["O", 0.755, 0.7266, 0.747], ["O", 0.6477, 0.5095, 0.3558], ["O", 0.4225, 0.322, 0.8213], ["O", 0.4743, 0.0752, 0.7761], ["Si", 0.9353, 0.9003, 0.4175], ["Si", 0.006, 0.0175, 0.818], ["O", 0.604, 0.3438, 0.4922], ["O", 0.1787, 0.3606, 0.4026], ["Si", 0.3803, 0.9197, 0.5356], ["Si", 0.5929, 0.3915, 0.8182], ["Si", 0.3715, 0.1065, 0.3292], ["O", 0.0354, 0.9779, 0.618], ["O", 0.3492, 0.6954, 0.3646], ["Si", 0.7312, 0.6795, 0.3535], ["Si", 0.1502, 0.8363, 0.4699], ["O", 0.4541, 0.3483, 0.4153], ["Si", 0.2812, 0.2882, 0.7928], ["Si", 0.1295, 0.0591, 0.3407], ["O", 0.0689, 0.6501, 0.3258], ["Si", 0.3586, 0.0059, 0.4049], ["O", 0.5018, 0.861, 0.2073], ["Si", 0.9218, 0.6304, 0.5278], ["H", 0.1732, 0.5557, 0.2191], ["H", 0.8158, 0.4091, 0.2595], ["H", 0.5451, 0.8178, 0.19], ["H", 0.2695, 0.9641, 0.1774], ["H", 0.9673, 0.7895, 0.8382], ["H", 0.736, 0.3694, 0.8773], ["H", 0.226, 0.4168, 0.9165], ["H", 0.573, 0.2306, 0.8778]]}, "definitions": "The barrier for holes is the channel's valence edge less the insulator's, and that for electrons is the insulator's conduction edge less the channel's. By our own rule, the glass's valence edge passes over one filled level for every 20 anions, which in oxides usually puts it 0.2 to 0.7 eV under the highest, and with nitrogen can put it further. Its conduction edge passes over up to as many empty levels that are spread over fewer than ten atoms.", "run_times": ["r²SCAN and HSE06 on the channel in our DFT code, 2 runs (3 to 12 atoms): 8 to 30 s each on 16 vCPUs (AMD EPYC, Intel Xeon).", "melt, quench and vibrations of the glass with PET-MAD, 6 runs (121 atoms): 1,526 to 1,768 s each on 4 vCPUs (Intel Xeon).", "r²SCAN relaxation of the glass in our DFT code, 6 runs (121 atoms): 119 to 493 s each on 16 vCPUs (AMD EPYC, Intel Xeon).", "levels of the glass in our DFT code, once with HSE06 and twice with dielectric-dependent PBE0, 6 runs (121 atoms): 172 to 542 s each on 16 vCPUs (AMD EPYC, Intel Xeon).", "melt and quench of the film with PET-MAD, 16 runs (144 atoms): 1,155 to 2,619 s each on 4 vCPUs (AMD EPYC, Intel Xeon).", "relaxation of the sheet on the film with PET-MAD and D3, 16 runs (180 atoms): 398 to 888 s each on 4 vCPUs (AMD EPYC).", "r²SCAN+rVV10 relaxation of the stack in our DFT code, 16 runs (180 atoms): 59 to 148 s each on 16 vCPUs (AMD EPYC, Intel Xeon)."]}